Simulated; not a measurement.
{"formula": "BeAl2O4", "space_group": "Pnma", "property": "a first look at the mean thermal expansion and, from orthorhombic up, each axis's", "method": {"name": "quasi-harmonic phonons in a learned potential, starting from the crystal as relaxed in r²SCAN", "program": "the learned potential PET-MAD", "settings": {"potential": "PET-MAD"}, "run_in": "PET-MAD", "by_quantity": ["bulk modulus: PET-MAD, Reuss's bound at 300 K, on a structure that the potential relaxed and DFT didn't", "Grüneisen parameter: PET-MAD, quasi-harmonic to first order, on a structure that the potential relaxed and DFT didn't, at 300 K", "heat capacity: PET-MAD, quasi-harmonic to first order, at constant pressure, on a structure that the potential relaxed and DFT didn't, at 300 K", "linear thermal expansion: PET-MAD, quasi-harmonic to first order, on a structure that the potential relaxed and DFT didn't, at 300 K; a mean over directions", "mean linear thermal expansion: PET-MAD, quasi-harmonic to first order, on a structure that the potential relaxed and DFT didn't; a mean over directions"], "in_general": "The potential, not DFT, relaxes the crystal, whose phonons are calculated with it pulled and pushed. Grüneisen's relation gives the expansion, at the volume of 0 K. A potential's phonons can change erratically with strain. Which axis expands most is often wrong. The potential gives the forces and stresses. Our own scripts relax the crystal and take its compliance and force constants by finite differences, phonopy interpolates those, and the scripts sum over the modes.", "caveats": ["The phonons are on a dense mesh, with the crystal pulled and pushed a little. The axes are those of its cell in Pnma, with a = 9.40, b = 5.47 and c = 4.42 Å. The values along them are very unsure: the length of our pulls alone can part two equivalent directions by 10 × 10⁻⁶/K, as it did when hcp Zr was treated as orthorhombic. It leaves out electrons, spins, defects, melting and other changes of phase, and any anharmonicity beyond the modes' shift with strain.", "This first-order formula was chosen here over the full quasi-harmonic one because it matched measured expansions better, and this crystal may have been among those compared."]}, "structure": {"cell": {"a": 9.403, "b": 5.473, "c": 4.422}, "sites": [["Be", "4c", 0.0925, 0.25, 0.4328], ["Al", "4a", 0, 0, 0], ["Al", "4c", 0.2726, 0.25, 0.9949], ["O", "4c", 0.0903, 0.25, 0.7868], ["O", "4c", 0.4333, 0.25, 0.241], ["O", "8d", 0.1632, 0.0157, 0.2568]], "relaxed_in": "r²SCAN", "starting_structure": "a measured one from the Crystallography Open Database"}, "values": {"mean_linear_thermal_expansion_at_300_K_by_a_learned_potential_in_10⁻⁶/K": 6.4, "mean_linear_thermal_expansion_from_300_to_1000_K_by_a_learned_potential_in_10⁻⁶/K": 8.9, "mean_Grüneisen_parameter_at_300_K_by_a_learned_potential": 1.33, "thermal_pressure_coefficient_at_300_K_by_a_learned_potential_in_MPa/K": 4.08, "Reuss_bulk_modulus_at_300_K_by_a_learned_potential_in_GPa": "210.7 (and 221.3 at 0 K without vibrations)", "heat_capacity_at_constant_pressure_at_300_K_by_a_learned_potential_in_J/(K·mol_of_atoms)": 15.4, "thermal_expansion_along_a_at_300_K_by_a_learned_potential_in_10⁻⁶/K": 6.7, "thermal_expansion_along_b_at_300_K_by_a_learned_potential_in_10⁻⁶/K": 7.1, "thermal_expansion_along_c_at_300_K_by_a_learned_potential_in_10⁻⁶/K": 5.4}, "notes_on_the_results": {"notes": ["Thermal expansion, quasi-harmonic to first order, in the learned potential PET-MAD, which learned r²SCAN. The potential itself relaxed the crystal, to 8.13 Å³ per atom, and every value here is for that structure, which DFT didn't relax. The phonons are on a dense mesh, with the crystal pulled and pushed a little. The axes are those of its cell in Pnma, with a = 9.40, b = 5.47 and c = 4.42 Å. The values along them are very unsure: the length of our pulls alone can part two equivalent directions by 10 × 10⁻⁶/K, as it did when hcp Zr was treated as orthorhombic. It leaves out electrons, spins, defects, melting and other changes of phase, and any anharmonicity beyond the modes' shift with strain.", "At 300 K the mean linear coefficient is 6.4 × 10⁻⁶/K: 6.7 along a, 7.1 along b and 5.4 along c. The mean coefficient is 1.0 at 100 K, 4.1 at 200 K, 7.8 at 400 K, 8.6 at 500 K, 9.4 at 700 K, 9.9 at 1000 K and 10.1 at 1300 K, and averages 8.9 from 300 to 1000 K. The modes and the stiffness are kept as at 0 K, so a real crystal's coefficient usually rises further when hot.", "At 300 K the coefficient is the mean Grüneisen parameter, 1.33, times the heat capacity, 3.07 J/(K cm³), over three times the bulk modulus, 212.5 GPa by Reuss's bound, all at the volume that zero-point motion gives at 0 K. The first two multiply to the thermal pressure coefficient, by which the pressure rises at fixed volume: 4.08 MPa/K.", "The lowest third of the modes, at 316 cm⁻¹ on average and with 50% of their kinetic energy on Al, have a Grüneisen parameter of 1.31, and add 2.8 × 10⁻⁶/K to the mean coefficient. For the middle third (508 cm⁻¹, 69% on O) those are 1.41 and 2.3, and for the highest (749 cm⁻¹, 59% on O) 1.23 and 1.2.", "If the cell were held, the thermal pressure would grow by 4.05 along a, 4.29 along b and 3.88 along c, in MPa/K. The compliances that turn that into strain, at the volume of 0 K, are S₁₁ = 2.66, S₂₂ = 2.50, S₃₃ = 2.18, S₁₂ = −0.59, S₁₃ = −0.40 and S₂₃ = −0.33 per TPa.", "Zero-point motion changes the static crystal's volume by +1.16%, and warming to 300 K by a further +0.24%. That takes the bulk modulus from the static crystal's 221.3 GPa to 210.7. The heat capacity at 300 K is 15.2 J/(K·mol of atoms) at constant volume, and 15.4 at constant pressure."]}, "run_times": {"this_calculation": ["The learned potential PET-MAD, relaxation (28 atoms): 19 s on 4 vCPUs (AMD EPYC).", "The learned potential PET-MAD, relaxation, and quasi-harmonic phonons in supercells (28-atom unit cell): 11 min on 4 vCPUs (AMD EPYC).", "Together these used 44 vCPU-minutes."]}}